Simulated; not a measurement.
{"formula": "Mn2PdO6", "space_group": "P-31m", "property": "magnetic ground state among collinear orders", "method": {"name": "r²SCAN+U+rVV10 (U = 1.7 eV on Mn)", "program": "dft", "known_error": "On oxides and halides with a U in our tests, it told rightly whether a magnet has a net moment or is an antiferromagnet in 158 of 184, missed measured ordered moments by 0.3 μB on average, and gave an order to 10 of 11 that really have none. Its competing phases and elements may have used one too. Put on one zero, their energies agreed within 0.13 meV per atom in nine of ten, but about one magnetic run in fifty ended in another state."}, "notes": ["The moments are spins alone, and a site's is that within a sphere whose radius is about 0.4 of its atom's shortest bond.", "In our tests on oxides, the gap in r²SCAN with a U missed measured ones by 0.5 eV on average, and was about as often too wide as too narrow."], "caution": "Some of these results are doubtful; see the notes after them.", "values": {"magnetic_order": "antiferromagnetic", "kind_of_order_is_decided_in_this_method": true, "net_moment_μB_per_formula_unit": 0.0, "site_moments_μB": {"Mn": [2.66, -2.66]}, "list_of_orders": [{"order": "the ground state's order (spins opposed in all of the Mn–Mn pairs at 2.92 Å and all at 4.38 Å)", "energy_meV_per_magnetic_atom": -13.8}, {"order": "spins opposed in all of the Mn–Mn pairs at 2.92 Å and none at 4.38 Å", "energy_meV_per_magnetic_atom": -13.3}, {"order": "spins opposed in 1/3 of the Mn–Mn pairs at 2.92 Å and none at 4.38 Å", "energy_meV_per_magnetic_atom": -6.1}, {"order": "spins opposed in 1/3 of the Mn–Mn pairs at 2.92 Å and all at 4.38 Å", "energy_meV_per_magnetic_atom": -5.7}, {"order": "parallel spins", "energy_meV_per_magnetic_atom": 0}]}, "structure": {"cell": {"a": 5.052, "c": 4.375}, "sites": [["Mn", "2c", "1/3", "2/3", 0], ["Pd", "1a", 0, 0, 0], ["O", "6k", 0.3462, 0, 0.2197]], "relaxed_in": "r²SCAN+U+rVV10 (U = 1.7 eV on Mn)", "starting_structure": "a calculated one from the Alexandria database"}, "ground_state": {"method": "r²SCAN+U+rVV10", "program": "dft", "energy_above_hull_meV_per_atom": 78}, "notes_on_the_results": {"notes": ["By their coarse meshes of k-points, the list's energies can be several meV off.", "Spins are opposed in all of the Mn–Mn pairs at 2.92 Å.", "This is the lowest state found from nine collinear starts. The list's distances and energies, per Mn, are from rougher runs with fewer k-points, on the structure relaxed from parallel spins. With the two compared states relaxed and with the full k-points, this state lies 14.6 meV per Mn below parallel spins. The list leaves out further states, from −2.1 up."]}}